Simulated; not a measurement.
{"formula": "Hf3Nb2B6", "space_group": "Cmmm", "property": "electric field gradients and quadrupole couplings", "method": {"name": "r²SCAN", "program": "dft", "known_error": "In our tests on 74 crystals, 83 quadrupole couplings of various elements lay typically 10% from the measured ones, and within 25% four times in five, though small ones can be far off."}, "notes": ["The gradients are for atoms at rest. Vzz is the tensor's principal value of largest size. A coupling is the size of eQVzz/h, for the isotope's tabulated quadrupole moment Q (Stone, IAEA, INDC(NDS)-0833, 2021). A site's number counts its element's sites in the structure's order.", "Spin–orbit coupling is left out, which can move the gradients at and beside Hf. In our tests it moved some heavy elements' by next to nothing, and Bi's in Bi₂Se₃ by over half."], "caution": "Some of these results are doubtful; see the notes after them.", "values": {"sites": {"Hf1": {"Vzz_1e21_V_per_m2": 8.28, "asymmetry": 0.17, "isotope": "177Hf", "quadrupole_coupling_size_MHz": 675, "highest_NQR_line_MHz": 144}, "Hf2": {"Vzz_1e21_V_per_m2": -7.5, "asymmetry": 0.64, "isotope": "177Hf", "quadrupole_coupling_size_MHz": 611, "highest_NQR_line_MHz": 125}, "Nb": {"Vzz_1e21_V_per_m2": -4.95, "asymmetry": 0.66, "isotope": "93Nb", "quadrupole_coupling_size_MHz": 38.3, "highest_NQR_line_MHz": 6.15}, "B1": {"Vzz_1e21_V_per_m2": -0.3, "asymmetry": 0.17, "Vzz_axis": "along c", "isotope": "11B", "quadrupole_coupling_size_MHz": 0.296, "highest_NQR_line_MHz": 0.149}, "B2": {"Vzz_1e21_V_per_m2": 0.15, "asymmetry": 0.77, "Vzz_axis": "along a", "isotope": "11B", "quadrupole_coupling_size_MHz": 0.151, "highest_NQR_line_MHz": 0.083}, "B3": {"Vzz_1e21_V_per_m2": -0.25, "asymmetry": 0.45, "Vzz_axis": "along c", "isotope": "11B", "quadrupole_coupling_size_MHz": 0.25, "highest_NQR_line_MHz": 0.129}}}, "structure": {"cell": {"a": 3.167, "b": 23.418, "c": 3.415}, "sites": [["Hf", "2a", 0, 0, 0], ["Hf", "4j", 0, 0.1927, 0.5], ["Nb", "4i", 0, 0.3883, 0], ["B", "4i", 0, 0.2708, 0], ["B", "4j", 0, 0.0806, 0.5], ["B", "4j", 0, 0.4605, 0.5]], "relaxed_in": "r²SCAN", "starting_structure": "a calculated one, made by putting other elements into a structure from the Materials Project or the Crystallography Open Database and relaxing it with the learned potential PET-OMat"}, "ground_state": {"method": "r²SCAN", "program": "dft", "energy_above_hull_meV_per_atom": 9, "magnetic_order": "none"}, "notes_on_the_results": {"notes": ["By Löwdin's projections, B1's p orbital along the axis of Vzz holds 0.94 electrons, and the two across it 0.86 each on average; B2's p orbital along the axis of Vzz holds 0.82 electrons, and the two across it 0.91 each on average; B3's p orbital along the axis of Vzz holds 0.93 electrons, and the two across it 0.83 each on average. These counts move charge from anions to cations, so they compare only between sites with like neighbours, and to about 0.03 electron. In our tests an imbalance of under 0.2 electron followed the gradient poorly.", "At Hf1, Hf2 and Nb, a coarser mesh of k-points may change the gradient by up to a quarter, or by 0.04 × 10²¹ V/m² where it is small."]}, "run_times": {"this_property": ["r²SCAN single point with electric field gradients, 2 runs (11 atoms): 9 s (880 k-points) and 12 s (1,600 k-points) on 16 vCPUs (AMD EPYC).", "r²SCAN single point (11 atoms, 880 k-points): 13 s on 16 vCPUs (AMD EPYC).", "Together these used 9.1 vCPU-minutes."]}}